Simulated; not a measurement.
{"formula": "Sr2MnSnCl8", "space_group": "P2/m", "property": "orbital make-up of the electronic states", "method": {"name": "r²SCAN+U+rVV10 (U = 1.7 eV on Mn), with Löwdin's projections of the states", "program": "our DFT code", "known_error": "In our tests on eleven compounds of Cr to Ni, VASP's U, which acts on other orbitals than our DFT code's, gave the d states 1 to 9 points more of the valence edge, in one made the lowest empty state another band's, and moved the d states' centre up by up to 0.4 eV and the anion's p down by up to 0.6 in the five where those were compared, while another choice of orbitals often changes a share by 10 to 60% of itself."}, "notes": ["Our DFT code projects the states on free atoms' orbitals, made orthogonal by Löwdin's method, and our own script averages over energy, so counts and shares are approximate.", "A shell's centre is the mean energy of the middle 80% of its filled states, over all its element's atoms, and its marks are the means around their 10% and 90% points. Its count includes its share of the bonds, so a formally empty shell has one too.", "Energies are from the valence-band top, and states are counted down to −12 eV, or −17 for Sn 5s, Sn 5p and Cl 3p. A shell may have gaps between its marks, so its centre is a mean and needn't be a level. Weight in a distant band can pull a mark far out, and the centre too.", "The U lowers the filled states of the shell that it acts on and raises the empty ones, so these figures depend on its size.", "The shares of the highest filled and the lowest empty state are means over any states that are degenerate with them. Those within 0.3 eV can differ, since a flatter band nearby can outweigh that state.", "The rest of the states lies in shells that aren't named, such as most elements' outer s, or in no orbital, as between the atoms. Most metals' empty p shells aren't projected on, so their neighbours' counts and shares take in part of that weight.", "The empty d shell of Sr is projected on for the shares, and not for the counts.", "The d shell of Sr is wide enough to take in part of the neighbours' states, so its weight in the filled states can be too high.", "These states are calculated without spin–orbit coupling, which would split Sn 5p.", "The remaining notes are on the crystal's structure and ground state.", "In our tests on five chlorides and bromides, the gap in r²SCAN with a U was up to 1.5 eV too narrow.", "r²SCAN+U+rVV10 can choose the wrong magnetic order, or give one to a crystal that really has none."], "caution": "The crystal's structure or ground state is in some doubt; see the notes after the results.", "structure": {"cell": {"a": 6.28, "b": 8.485, "c": 6.475, "beta": 90.43}, "sites": [["Sr", "2i", 0, 0.2407, 0], ["Mn", "1g", 0.5, 0, 0.5], ["Sn", "1h", 0.5, 0.5, 0.5], ["Cl", "2m", 0.2661, 0, 0.1753], ["Cl", "2n", 0.25, 0.5, 0.1429], ["Cl", "4o", 0.2721, 0.2266, 0.6419]], "relaxed_in": "r²SCAN+U+rVV10 (U = 1.7 eV on Mn)", "starting_structure": "a calculated one from the Alexandria database"}, "values": {"filled_shells": {"Mn 3d": {"electrons_per_atom": 5.2, "centre_eV": -3.11, "lower_mark_eV": -4.2, "upper_mark_eV": -1.0}, "Sn 5s": {"electrons_per_atom": 2.0, "centre_eV": -4.42, "lower_mark_eV": -7.0, "upper_mark_eV": -0.2}, "Sn 5p": {"electrons_per_atom": 1.3, "centre_eV": null, "lower_mark_eV": null, "upper_mark_eV": -2.5}, "Cl 3p": {"electrons_per_atom": 5.7, "centre_eV": -2.44, "lower_mark_eV": -3.8, "upper_mark_eV": -1.3}}, "shares_within_0.3_eV_of_the_valence_band_top_percent": {"Cl 3p": 63, "Sn 5s": 31, "Sr 4d": 2, "Mn 3d": 2, "the rest": 2}, "shares_within_0.3_eV_of_the_conduction_band_bottom_percent": {"Sn 5p": 73, "Cl 3p": 12, "Sr 4d": 3, "Mn 3d": 2, "the rest": 10}, "shares_of_the_highest_filled_state_percent": {"Cl 3p": 66, "Sn 5s": 31, "Sr 4d": 1, "the rest": 2}, "shares_of_the_lowest_empty_state_percent": {"Sn 5p": 73, "Cl 3p": 12, "Sr 4d": 2, "the rest": 13}}, "ground_state": {"method": "r²SCAN+U+rVV10", "program": "our DFT code", "energy_above_hull_meV_per_atom": 78, "magnetic_order": "antiferromagnetic", "kind_of_order_is_decided_in_this_method": false}, "notes_on_the_results": {"notes": ["Part of Sn 5p lies far down, among the s bands, which pull its lower mark down to −14.6 eV, and can pull its centre too, which comes out at −5.03 eV, so neither is given as a value.", "The remaining notes are on the crystal's structure and ground state.", "The magnetic order is undecided, since the lowest states are too close to rank with confidence."]}, "run_times": {"this_property": ["Our DFT code, r²SCAN+U+rVV10 single point with density of states, 2 runs (24 atoms, 36 k-points, 324-point k-mesh for the density of states, spin-polarised): 2.3 to 2.8 min each on 16 vCPUs (Intel Xeon).", "Of these, the runs added for the analysis of the shells (methods run: r²SCAN+U+rVV10) used 37 vCPU-minutes.", "Of these, the runs added for the analysis of the band edges (methods run: r²SCAN+U+rVV10) used 44 vCPU-minutes.", "A calculation may also rest on runs that weren't added for it."]}}